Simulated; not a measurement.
{"formula": "Li3Ni(BO3)2", "space_group": "P-1", "property": "relaxed structure and formation energy", "method": {"name": "r²SCAN+U (U = 2.4 eV on Ni)", "program": "dft", "known_error": "On oxides and halides with a U in our tests, it missed measured formation enthalpies by 0.03 eV per atom and volumes by 1% on average. Its competing phases and elements may have used any of our builds. Put on one zero, their energies agreed within 0.13 meV per atom in nine of ten, but about one magnetic run in fifty ended in another state."}, "notes": ["A learned potential took the relaxation's first steps, and DFT finished it. No distortion of lower symmetry was looked for, except any that an order of spins or orbitals brings, so the crystal may be unstable against one.", "The hull is built from a list of measured and predicted phases of these elements, in the same method. Most of those were relaxed by a learned potential and then loosely by DFT, which in a few left the potential's cell as it was.", "The energies of the metals with a U, and of O₂, F₂ and Cl₂, each have a shift that is fitted to measured formation enthalpies.", "A label such as Li1 counts that element's sites, in the structure's order.", "The formation energy is relative to bcc Li, Ni's fitted energy, α-rhombohedral B and O₂'s fitted energy.", "Its gap is called direct or indirect in the zone of the magnetic cell, which is twice as large as the crystal's primitive cell and folds its bands.", "In our tests on oxides, the gap in r²SCAN with a U missed measured ones by 0.5 eV on average, and was about as often too wide as too narrow.", "r²SCAN+U can choose the wrong magnetic order, or give one to a crystal that really has none."], "caution": "Some of these results are doubtful; see the notes after them.", "structure": {"cell": {"a": 4.913, "b": 6.236, "c": 7.928, "alpha": 74.4, "beta": 89.25, "gamma": 89.57}, "sites": [["Li", "2i", 0.1725, 0.2609, 0.389], ["Li", "2i", 0.1776, 0.9612, 0.738], ["Li", "2i", 0.3227, 0.1012, 0.0716], ["Ni", "2i", 0.345, 0.4452, 0.7237], ["B", "2i", 0.1663, 0.6774, 0.0904], ["B", "2i", 0.3392, 0.8295, 0.427], ["O", "2i", 0.1178, 0.3305, 0.9088], ["O", "2i", 0.2066, 0.9939, 0.3139], ["O", "2i", 0.2195, 0.7193, 0.5874], ["O", "2i", 0.2966, 0.8372, 0.9697], ["O", "2i", 0.297, 0.5187, 0.2214], ["O", "2i", 0.3887, 0.2268, 0.6014]], "relaxed_in": "r²SCAN+U (U = 2.4 eV on Ni)", "before_relaxation": {"source": "a calculated one from the Alexandria database", "space_group": "P-1", "cell": {"a": 4.96, "b": 6.378, "c": 8.083, "alpha": 73.42, "beta": 89.03, "gamma": 89.35}, "sites": [["Li", "2i", 0.1742, 0.2615, 0.3881], ["Li", "2i", 0.1786, 0.96, 0.7361], ["Li", "2i", 0.3214, 0.0998, 0.0713], ["Ni", "2i", 0.3446, 0.4426, 0.7218], ["B", "2i", 0.1677, 0.6794, 0.0915], ["B", "2i", 0.34, 0.8291, 0.4281], ["O", "2i", 0.1156, 0.3301, 0.9054], ["O", "2i", 0.2091, 0.995, 0.3161], ["O", "2i", 0.2209, 0.7184, 0.588], ["O", "2i", 0.2937, 0.8404, 0.9705], ["O", "2i", 0.3017, 0.5207, 0.2196], ["O", "2i", 0.3898, 0.2291, 0.6016]]}}, "values": {"formation_energy_eV_per_atom": -2.182, "energy_above_hull_meV_per_atom": 79, "band_gap_eV": 1.72, "gap_is_direct": false, "least_direct_gap_eV": 1.73, "density_g_per_cm3": 2.8, "volume_Å3_per_atom": 9.75, "magnetic_order": "antiferromagnetic", "kind_of_order_is_decided_in_this_method": true, "net_moment_μB_per_formula_unit": 0.0, "dimensions_of_bonding": 3, "is_polar": false, "nearest_neighbours_Å": {"B–O": 1.34, "Ni–O": 1.82, "Li–O": 1.89}, "neighbours": {"Li1": "4 O at 1.89 to 1.96 Å [LiO₄ tetrahedron, angles 101 to 117°]", "Li2": "4 O at 1.89 to 2.17 Å [LiO₄ tetrahedron, uneven bonds, angles 93 to 121°]", "Li3": "4 O at 1.92 to 2.03 Å [LiO₄ tetrahedron, angles 99 to 121°]", "Ni": "4 O at 1.82 to 1.88 Å [NiO₄ tetrahedron, angles 100 to 116°]", "B1 and B2": "3 O at 1.34 to 1.41 Å", "O1 and O5": "1 B at 1.39 to 1.40 Å, 1 Ni at 1.82 to 1.85 Å and 1 Li at 1.89 to 1.93 Å", "O2 and O4": "1 B at 1.34 Å and 3 Li at 1.89 to 2.03 Å", "O3 and O6": "1 B at 1.40 to 1.41 Å, 1 Ni at 1.86 to 1.88 Å and 2 Li at 1.94 to 2.17 Å"}, "shortest_distances_of_other_pairs_Å": {"Li–Li": 2.57, "Li–Ni": 2.98, "Ni–Ni": 3.73}, "lowest_mixture_of_other_formulas": [{"formula": "LiBO2", "space_group": "I-42d", "share_of_atoms": 0.667, "formation_energy_eV_per_atom": -2.636, "structure_is_from": "the Materials Project"}, {"formula": "Li2NiO3", "space_group": "C2/m", "share_of_atoms": 0.25, "formation_energy_eV_per_atom": -1.604, "structure_is_from": "the Materials Project"}, {"formula": "NiO", "space_group": "Fm-3m", "share_of_atoms": 0.083, "formation_energy_eV_per_atom": -1.234, "structure_is_from": "the Materials Project"}], "energy_above_that_mixture_meV_per_atom": 79}, "notes_on_the_results": {"notes": ["Through its 4 O, Li1 shares an edge with 1 Li, and corners with 2 Li (Li–O–Li 94 to 103°), 3 Ni and 4 B. Through its 4 O, Li2 shares an edge with 1 Li, and corners with 4 Li (Li–O–Li 94 to 104°), 2 Ni and 4 B. Through its 4 O, Li3 shares an edge with 1 Li, and corners with 4 Li (Li–O–Li 94 to 104°), 1 Ni and 4 B. Through its 4 O, Ni shares corners with 6 Li and 4 B. Through its 3 O, B1 shares corners with 5 Li and 2 Ni. Through its 3 O, B2 shares corners with 7 Li and 2 Ni.", "No other structure of this formula was found to lie lower.", "Occupations of the d shells' natural orbitals, out of 1 for each spin, with U = 2.4 eV on Ni: Ni, majority 1.00 × 3, 0.99 × 2 and minority 1.00 × 2, 0.39, 0.32, 0.29.", "The electrons with a U may settle in several states, and this is the lowest that a search found in this cell."]}, "run_times": {"relaxation_and_ground_state": ["The learned potential PET-OMat, first guess at the structure, which DFT may not use (24 atoms): 9 s on 4 vCPUs (AMD EPYC).", "r²SCAN+U single point, 26 runs (spin-polarised): from 8 s (24 atoms, 48 k-points, light settings) to 67 s (24 atoms, 192 k-points) on 16 vCPUs (Intel Xeon), summing to 9.1 min.", "r²SCAN+U single point (24 atoms, 48 k-points, light settings): 18 s on 4 vCPUs (Intel Xeon).", "r²SCAN+U search for the lowest filling of the orbitals (24 atoms, 18 k-points, spin-polarised, light settings): 1.7 min on 4 vCPUs (Intel Xeon).", "r²SCAN+U search for the lowest filling of the orbitals (48 atoms, 8 k-points, spin-polarised, light settings): 17 s on 16 vCPUs (Intel Xeon).", "r²SCAN+U relaxation (24 atoms, 48 k-points, spin-polarised, 6 steps): 39 s on 16 vCPUs (Intel Xeon).", "r²SCAN+U single point with band energies, 2 runs (48 atoms, 96 k-points, spin-polarised): 2.1 min (bands at 105 k-points) and 2.4 min (bands at 52 k-points) on 16 vCPUs (Intel Xeon).", "Together these used 4.0 vCPU-hours."]}}